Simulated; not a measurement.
{"material": "Pt₃In", "family": "alloyed compounds of solder joints and wire bonds", "design": {"compound": "Pt3In", "pad_additive": "none", "pad_percent": 40, "solder_additive": "none", "solder_percent": 20}, "formula": "Pt3In", "started_from": "a measured structure of the plain compound (Acta Geologica Sinica 71, 332, 1997; Crystallography Open Database 9009698)", "space_group_of_that_start": "Pm-3m", "method": "r²SCAN, at 0 K, with the cell and atoms relaxed and without spin–orbit coupling", "check_against_measurements": {"summary": "For plain compounds the change of volume passed its check against diffraction, where differences between two missed by 1.6 percentage points (root mean square, 106 crystals), or 2.1 for those of Fe and Co (19). So did an additive's effect on it in alloys without Fe or Co, missing by 0.8 in 10 series. The heat was compared with calorimetry on 52 crystals, and on 11 additions, whose effects it missed by 3.7 kJ for each mole of atoms, against a bar of 2.5, and the energy above rivals is unchecked.", "properties": {"change of volume": {"bar": "missed, with an error in an additive's effect of 1.01 percentage points in alloys with Fe or Co, the only ones that missed, against a bar of 1 and 1.7 for predicting no change", "least_change_taken_as_resolved": "2.2 percentage points"}, "heat of reaction": {"bar": "missed, with an error in a change of 11 kJ for each mole of atoms, against a bar of 8 and 27 for predicting no change", "least_change_taken_as_resolved": "11.1 kJ/mol of atoms"}}}, "warnings": "The compound is in the lowest of the ordered structures that were tried, which isn't always the one that is known, and it may form only when hot or under pressure. Most measured compounds of Cu, Ni, Fe and Co give out more heat than is calculated, so a positive heat needn't mean that one doesn't form. The rivals are the elements and a list of binary compounds, calculated in the same way, with no solid solutions or ternary compounds. Phonons aren't tested.", "volume_change_on_forming_from_the_solid_elements_percent": -10.33, "heat_of_formation_kJ_per_mole_of_atoms": -41.86, "energy_above_its_rivals_kJ_per_mole_of_atoms": -6.73, "rivals_lowest_mixture_by_shares_of_the_atoms": {"Pt": 0.375, "Pt3In2": 0.625}, "largest_move_of_an_atom_on_relaxing_angstrom": 0.0, "largest_strain_of_the_cells_shape_percent": 0.0, "passes_the_test_of_stability": true, "test_of_stability": "On relaxing, no atom moves by over 0.6 Å and the cell's shape strains by at most 12%. The crystal also lies at most 5 kJ for each mole of atoms above its rivals, or, if the compound without additives already lies above its own rivals, at most 5 kJ more than that.", "volume_cubic_angstrom_per_atom": 16.173, "density_g_per_cm3": 17.969, "structure_before_relaxing": {"cell_angstrom": [[3.988, 0.0, 0.0], [0.0, 3.988, 0.0], [0.0, 0.0, 3.988]], "symbols": ["Pt", "Pt", "Pt", "In"], "fractional_positions": [[0.0, 0.5, 0.5], [0.5, 0.0, 0.5], [0.5, 0.5, 0.0], [0.0, 0.0, 0.0]]}, "structure_after_relaxing": {"cell_angstrom": [[4.0144, 0.0, 0.0], [0.0, 4.0144, 0.0], [0.0, 0.0, 4.0144]], "symbols": ["Pt", "Pt", "Pt", "In"], "fractional_positions": [[0.0, 0.5, 0.5], [0.5, 0.0, 0.5], [0.5, 0.5, 0.0], [0.0, 0.0, 0.0]]}, "unused_percentage": "Where the design's additive is \"none\", nothing is added, and the percentage beside it has no effect.", "run_times": ["r²SCAN relaxation of the cell, 2 runs (4 atoms): 17 to 18 s each on 4 vCPUs (Intel Xeon).", "r²SCAN bands in the DFT code (4 atoms): 7 s on 16 vCPUs (AMD EPYC)."]}